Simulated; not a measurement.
{"formula": "Ti6FeIn2", "space_group": "Amm2", "property": "electric field gradients and quadrupole couplings", "method": {"name": "r²SCAN", "program": "dft", "known_error": "In our tests on 74 crystals, none a known magnet or with a U, 83 quadrupole couplings lay typically 10% from the measured ones, but small ones can be far off, and in four salts with nearly degenerate d orbitals Fe's Mössbauer splittings were mostly 1.6 to 3 times too large."}, "notes": ["The gradients are for atoms at rest. Vzz is the tensor's principal value of largest size. A coupling is the size of eQVzz/h, for the isotope's tabulated quadrupole moment Q (Stone, IAEA, INDC(NDS)-0833, 2021). A site's number counts its element's sites in the structure's order.", "Spin–orbit coupling is left out, which can move the gradients at and beside In. In our tests it moved some heavy elements' by next to nothing, and Bi's in Bi₂Se₃ by over half.", "The gradients are those of the magnetic state, whose order, uneven filling of the orbitals or slight distortion can give a site a gradient or an asymmetry that the structure's symmetry forbids. Where it makes a site's atoms differ, the largest is given. An NQR line leaves out the hyperfine field of that order, which would split it.", "The remaining notes are on the crystal's structure and ground state.", "r²SCAN puts the magnetic metals Cr, Fe and Co too low in energy beside many of their compounds, so one that has been made can seem unstable, most of all where that element is among its competing phases.", "r²SCAN can give a metal moments that are too large, or that the real one lacks, and can choose the wrong order."], "caution": "Some of these results are doubtful; see the notes after them.", "structure": {"cell": {"a": 3.112, "b": 13.496, "c": 7.577}, "sites": [["Ti", "2a", 0, 0, 0], ["Ti", "2b", 0.5, 0, 0.4175], ["Ti", "4d", 0, 0.1868, 0.463], ["Ti", "4e", 0.5, 0.1284, 0.7594], ["Fe", "2a", 0, 0, 0.6702], ["In", "4e", 0.5, 0.1613, 0.1453]], "relaxed_in": "r²SCAN", "starting_structure": "a calculated one from the Alexandria database"}, "values": {"sites": {"Ti1": {"Vzz_1e21_V_per_m2": -3.15, "asymmetry": 0.82, "isotope": "49Ti", "quadrupole_coupling_size_MHz": 18.8, "highest_NQR_line_MHz": 3.74}, "Ti2": {"Vzz_1e21_V_per_m2": 0.78, "asymmetry": 0.77, "isotope": "49Ti", "quadrupole_coupling_size_MHz": 4.69, "highest_NQR_line_MHz": 0.941}, "Ti3": {"Vzz_1e21_V_per_m2": -4.56, "asymmetry": 0.85, "isotope": "49Ti", "quadrupole_coupling_size_MHz": 27.2, "highest_NQR_line_MHz": 5.38}, "Ti4": {"Vzz_1e21_V_per_m2": -1.05, "asymmetry": 0.95, "isotope": "49Ti", "quadrupole_coupling_size_MHz": 6.27, "highest_NQR_line_MHz": 1.21}, "Fe": {"Vzz_1e21_V_per_m2": 7.96, "asymmetry": 0.01}, "In": {"Vzz_1e21_V_per_m2": 16.2, "asymmetry": 0.16, "Vzz_axis": "along a (towards a neighbouring In)", "isotope": "115In", "quadrupole_coupling_size_MHz": 303, "highest_NQR_line_MHz": 50.4}}}, "ground_state": {"method": "r²SCAN", "program": "dft", "energy_above_hull_meV_per_atom": 65, "magnetic_order": "antiferromagnetic"}, "notes_on_the_results": {"notes": ["By Löwdin's projections, In's p orbital along the axis of Vzz holds 0.76 electrons, and the two across it 1.04 each on average. These counts move charge from anions to cations, so they compare only between sites with like neighbours, and to about 0.03 electron. In our tests such counts followed large changes of a gradient, but not always those of about 10%.", "At Ti1, Ti2, Ti3, Ti4 and Fe, a coarser mesh of k-points may change the gradient by up to a quarter, or by 0.04 × 10²¹ V/m² where it is small.", "Where the asymmetry is near 1, Vzz's sign and axis say little.", "The remaining notes are on the crystal's structure and ground state.", "The crystal's relaxation began in space group P-62m with 9 atoms in the primitive cell, and didn't keep that symmetry.", "Against the structure on which the magnetic orders were first compared, the lowest one's relaxation strains the crystal by up to 2.0% and shifts atoms by up to 0.18 Å."]}, "run_times": {"this_property": ["r²SCAN single point with electric field gradients, 2 runs (18 atoms, spin-polarised): 88 s (300 k-points) and 3.0 min (600 k-points) on 16 vCPUs.", "r²SCAN single point (18 atoms, 512 k-points, spin-polarised): 3.9 min on 16 vCPUs (Intel Xeon).", "Together these used 2.2 vCPU-hours."]}}